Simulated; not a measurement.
{"formula": "Li2U4W4O25", "space_group": "C2/c", "property": "Bader charges", "method": {"name": "r²SCAN, with Bader's analysis of the density", "program": "our DFT code", "known_error": "In our tests on over 100 crystals, our DFT code's and VASP's mean charges of an element differed by 0.01 e in the median, and by about 0.3 e at most, in perchlorates, where our DFT code's match a calculation with all the electrons."}, "notes": ["Sites are numbered by element in the order of the structure's list, and are given only where an element's atoms differ by 0.05 e or more.", "A Bader charge is not an oxidation state: in a salt it's usually smaller, and in an alloy it also counts how the atoms share the space.", "Our own script averages the atoms' charges, and gives any maximum of the density on a bond between two like atoms of a non-metal or metalloid to those atoms.", "The values leave out spin–orbit coupling.", "The remaining notes are on the crystal's structure and ground state.", "Where empty 5f levels set the gap, that in r²SCAN can be far narrower than a hybrid functional's, and we haven't tested it against measurement.", "With spin–orbit coupling a gap in r²SCAN is usually too narrow, so it needn't be nearer the real one than the gap without."], "caution": "The crystal's structure or ground state is in some doubt; see the notes after the results.", "values": {"mean_charges_e": {"Li": 0.92, "U": 3.09, "W": 3.09, "O": -1.06}, "charges_of_unlike_sites_e": {"O1": -1.21, "O2": -0.95, "O3": -0.96, "O4": -1.17, "O5": -0.95, "O6": -1.16, "O7": -1.01, "O8": -1.1, "O9": -1.17, "O10": -0.98, "O11": -1.15, "O12": -0.97, "O13": -1.11}, "mean_basin_volumes_Å3": {"Li": 3.4, "U": 14.5, "W": 9.4, "O": 15.5}}, "structure": {"cell": {"a": 14.016, "b": 6.353, "c": 22.274, "beta": 98.95}, "sites": [["Li", "8f", 0.108, 0.461, 0.446], ["U", "4a", 0, 0, 0], ["U", "4e", 0, 0.0458, 0.25], ["U", "8f", 0.2072, 0.0458, 0.6556], ["W", "8f", 0.0807, 0.5033, 0.1873], ["W", "8f", 0.2203, 0.0063, 0.9125], ["O", "4e", 0, 0.4379, 0.25], ["O", "8f", 0.0095, 0.4824, 0.8739], ["O", "8f", 0.0151, 0.2724, 0.4822], ["O", "8f", 0.0875, 0.2103, 0.7124], ["O", "8f", 0.0912, 0.0407, 0.3168], ["O", "8f", 0.1074, 0.2105, 0.1906], ["O", "8f", 0.1128, 0.0461, 0.5867], ["O", "8f", 0.1131, 0.0747, 0.9443], ["O", "8f", 0.189, 0.4282, 0.6509], ["O", "8f", 0.1924, 0.4814, 0.0241], ["O", "8f", 0.1985, 0.2834, 0.4024], ["O", "8f", 0.2042, 0.4608, 0.275], ["O", "8f", 0.23, 0.2679, 0.8752]], "relaxed_in": "r²SCAN", "starting_structure": "a measured one from the Crystallography Open Database"}, "ground_state": {"method": "r²SCAN", "program": "our DFT code", "energy_above_hull_meV_per_atom": 0, "magnetic_order": "none"}, "notes_on_the_results": {"notes": ["The remaining notes are on the crystal's structure and ground state.", "The ground state's band edges weren't searched for again with spin–orbit coupling, so its gap with that may be too wide."]}, "run_times": {"this_property": ["Our DFT code, r²SCAN single point with Bader charges (70 atoms, 48 k-points): 2.8 min on 16 vCPUs (Intel Xeon)."]}}